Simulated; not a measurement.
{"material": "amorphous Mg₀.₈Ti₀.₂O₀.₈₇N₀.₂₂ on GaSb", "family": "amorphous insulators on silicon, germanium and other cubic channels", "design": {"channel": "GaSb", "host": "Mg", "guest": "Ti", "share": 0.2, "nitrogen": 0.2}, "what": "one cell of amorphous Mg₀.₈Ti₀.₂O₀.₈₇N₀.₂₂", "formula": "Mg48Ti12N12O54", "method": "Quenched from the melt with the learned potential PET-MAD, which also gave the vibrations, and relaxed with its cell in r²SCAN (our DFT code). The gap with vibrations is from one snapshot, so its difference from the gap at rest is noisy. A gap is at Γ. It passes over one filled level for every 20 anions, and up to as many empty ones that are spread over fewer than ten atoms. The optical permittivity is from r²SCAN in VASP.", "check_against_measurements": {"summary": "This method failed its check, against internal photoemission from one group on 12 channels and photoemission from seven groups on silicon. Between channels, a change in the insulator's conduction edge over the channel's valence edge was 0.68 eV off (root mean square), where 0.5 was allowed and predicting no change gives 0.70. A change of insulator was 0.69 eV off for electrons, against 0.64, and 0.87 for holes, against 0.92. Without silica, both were about twice as far off as predicting no change. Against internal photoemission, the conduction edges of insulators other than silica lay 0.5 eV too low on silicon, on average, and 0.5 eV too high on germanium. Barriers for holes were 0.7 eV too high on average, and Al₂O₃'s and HfO₂'s on silicon 0.9 to 2.3 eV too high. Nine of the alloy channels weren't compared, SiGe among them. The channel's gap, which the barrier for electrons subtracts, is unchecked, as are the density, the permittivity and the bonds.", "properties": {}}, "caveats": ["By our own rule, a cell is partly crystallised if its cations' strongest Bragg peak is over half a perfect crystal's. Glassy ones have 0.15 to 0.4 of it, and some lie between.", "The hybrid's gaps of these glasses can miss those of real films by about 2 eV either way. Silica's is 9.9 eV against a measured 8.9 (Afanas'ev and Stesmans, 2000)."], "quench_ps": 13.8, "partly_crystallised": false, "density_g_cm3": 3.002, "optical_permittivity_zz": 3.457, "gap_ev": {"r2scan": 3.139, "hse06": 4.027, "dielectric_dependent_pbe0": 5.08, "dielectric_dependent_pbe0_with_vibrations": 4.822}, "cations": {"Mg": {"anions_around": 4.542, "median_bond_angstrom": 2.052}, "Ti": {"anions_around": 4.667, "median_bond_angstrom": 1.893}}, "largest_force_left_ev_angstrom": 0.033, "structure_from_learned_potential": {"lattice_angstrom": [[11.594, 0.0, 0.0], [0.0, 11.594, 0.0], [0.0, 0.0, 11.594]], "sites_fractional": [["Mg", 0.4824, 0.1001, 0.2834], ["N", 0.0376, 0.0186, 0.1201], ["O", 0.6679, 0.7165, 0.8892], ["O", 0.8763, 0.3733, 0.9141], ["O", 0.6687, 0.1929, 0.7995], ["Mg", 0.0246, 0.6427, 0.9458], ["Ti", 0.1223, 0.9298, 0.5718], ["Mg", 0.3687, 0.5953, 0.6362], ["O", 0.8509, 0.0558, 0.721], ["Mg", 0.02, 0.6378, 0.1939], ["Mg", 0.2355, 0.2924, 0.3523], ["N", 0.3607, 0.4092, 0.3928], ["O", 0.973, 0.9811, 0.4998], ["Mg", 0.0398, 0.1468, 0.4485], ["O", 0.7086, 0.0859, 0.1731], ["Mg", 0.6694, 0.2526, 0.4368], ["Mg", 0.4671, 0.3849, 0.5394], ["N", 0.3465, 0.1502, 0.8382], ["Mg", 0.8949, 0.4528, 0.0735], ["Mg", 0.9026, 0.6363, 0.6056], ["Mg", 0.9861, 0.0023, 0.9368], ["Mg", 0.214, 0.385, 0.57], ["N", 0.0848, 0.3458, 0.4531], ["Ti", 0.4408, 0.6173, 0.1046], ["Mg", 0.9751, 0.2446, 0.9457], ["O", 0.7688, 0.6168, 0.4939], ["O", 0.4574, 0.7818, 0.059], ["Mg", 0.8231, 0.0344, 0.414], ["Mg", 0.3488, 0.3345, 0.7665], ["O", 0.5695, 0.9215, 0.276], ["Mg", 0.3024, 0.5718, 0.341], ["O", 0.6165, 1.0, 0.9507], ["Ti", 0.4878, 0.4022, 0.2968], ["O", 0.7823, 0.8648, 0.4031], ["N", 0.5397, 0.8094, 0.4945], ["O", 0.9205, 0.4914, 0.2539], ["O", 0.2778, 0.8697, 0.6619], ["Mg", 0.5613, 0.8384, 0.9267], ["Mg", 0.7669, 0.5313, 0.339], ["Ti", 0.5648, 0.9602, 0.4435], ["Ti", 0.7023, 0.6665, 0.0644], ["O", 0.8547, 0.1246, 0.9726], ["Ti", 0.1138, 0.1686, 0.1704], ["Mg", 0.7036, 0.8077, 0.2696], ["Mg", 0.7386, 0.1521, 0.6428], ["N", 0.0277, 0.7535, 0.561], ["O", 0.7762, 0.3319, 0.1312], ["O", 0.9176, 0.4649, 0.628], ["O", 0.0629, 0.9216, 0.7328], ["O", 0.2052, 0.8716, 0.4403], ["O", 0.2659, 0.4779, 0.6968], ["O", 0.175, 0.3427, 0.2072], ["Mg", 0.6163, 0.3468, 0.7492], ["Mg", 0.9432, 0.8253, 0.4242], ["O", 0.9198, 0.2145, 0.5786], ["O", 0.8422, 0.6209, 0.0292], ["O", 0.0039, 0.7989, 0.2728], ["O", 0.2606, 0.9057, 0.1937], ["Ti", 0.2286, 0.2095, 0.9237], ["N", 0.4107, 0.0287, 0.4304], ["Mg", 0.2411, 0.7453, 0.9971], ["O", 0.4827, 0.417, 0.8277], ["Mg", 0.8785, 0.3133, 0.2641], ["Mg", 0.1524, 0.7058, 0.4497], ["Mg", 0.3625, 0.8342, 0.5131], ["O", 0.4655, 0.0399, 0.1252], ["Mg", 0.5665, 0.5785, 0.823], ["Ti", 0.353, 0.8169, 0.792], ["N", 0.6721, 0.0807, 0.489], ["Mg", 0.0756, 0.7431, 0.7326], ["O", 0.5802, 0.258, 0.0049], ["O", 0.4078, 0.6636, 0.7901], ["O", 0.9916, 0.2538, 0.1188], ["O", 0.3503, 0.282, 0.6031], ["N", 0.9304, 0.6503, 0.7964], ["O", 0.0847, 0.7665, 0.0624], ["O", 0.245, 0.37, 0.92], ["Mg", 0.5246, 0.1399, 0.8915], ["O", 0.5552, 0.2517, 0.3001], ["Mg", 0.8607, 0.4838, 0.791], ["Mg", 0.4243, 0.8339, 0.2196], ["Mg", 0.7621, 0.0368, 0.8618], ["Mg", 0.0757, 0.4479, 0.3056], ["O", 0.5763, 0.565, 0.0147], ["N", 0.3101, 0.5859, 0.0334], ["O", 0.5141, 0.5436, 0.5815], ["Mg", 0.3365, 0.1209, 0.5721], ["Mg", 0.6784, 0.496, 0.5773], ["O", 0.1686, 0.1355, 0.3228], ["Mg", 0.2573, 0.9962, 0.3475], ["O", 0.704, 0.6471, 0.222], ["O", 0.4809, 0.8904, 0.7903], ["Mg", 0.9032, 0.9138, 0.6577], ["O", 0.4235, 0.6662, 0.2665], ["O", 0.8656, 0.8871, 0.8887], ["O", 0.8059, 0.3625, 0.4139], ["Mg", 0.7476, 0.2671, 0.9559], ["Mg", 0.5066, 0.6386, 0.436], ["O", 0.6987, 0.495, 0.7495], ["Mg", 0.5012, 0.403, 0.9945], ["O", 0.6238, 0.3248, 0.5812], ["N", 0.091, 0.1423, 0.8614], ["Mg", 0.8789, 0.1094, 0.1448], ["O", 0.5948, 0.4894, 0.3691], ["Ti", 0.0939, 0.8782, 0.171], ["Mg", 0.2019, 0.4467, 0.0735], ["Ti", 0.9331, 0.357, 0.5183], ["Mg", 0.2764, 0.5469, 0.8544], ["Ti", 0.6174, 0.9802, 0.1106], ["Ti", 0.8127, 0.7541, 0.8247], ["O", 0.4473, 0.4421, 0.1518], ["Mg", 0.2091, 0.0206, 0.7822], ["O", 0.1424, 0.6002, 0.3149], ["O", 0.7858, 0.7959, 0.6728], ["Mg", 0.3201, 0.9988, 0.0487], ["Mg", 0.6426, 0.244, 0.1562], ["O", 0.1745, 0.6842, 0.8521], ["O", 0.0535, 0.5249, 0.0617], ["O", 0.2409, 0.1485, 0.0756], ["Mg", 0.7051, 0.7702, 0.5299], ["O", 0.2764, 0.8973, 0.916], ["N", 0.1644, 0.0826, 0.593], ["O", 0.3187, 0.6646, 0.4886], ["O", 0.6925, 0.8353, 0.098], ["O", 0.9091, 0.1487, 0.3172], ["Mg", 0.0071, 0.126, 0.6997]]}, "structure_after_r2scan": {"lattice_angstrom": [[11.637, -0.104, -0.229], [-0.104, 11.535, -0.205], [-0.229, -0.205, 11.439]], "sites_fractional": [["Mg", 0.4791, 0.1035, 0.2926], ["N", 0.0483, 0.0195, 0.1182], ["O", 0.6697, 0.7102, 0.8773], ["O", 0.8761, 0.3673, 0.9111], ["O", 0.6698, 0.1846, 0.7873], ["Mg", 0.0373, 0.6386, 0.9476], ["Ti", 0.1197, 0.9263, 0.5695], ["Mg", 0.3593, 0.6069, 0.6395], ["O", 0.8603, 0.0458, 0.7303], ["Mg", 0.0187, 0.6378, 0.1918], ["Mg", 0.2415, 0.3008, 0.3881], ["N", 0.3714, 0.4231, 0.3785], ["O", 0.9683, 0.9748, 0.4981], ["Mg", 0.0378, 0.1423, 0.4447], ["O", 0.7137, 0.0824, 0.1721], ["Mg", 0.6628, 0.2457, 0.4401], ["Mg", 0.4444, 0.396, 0.5399], ["N", 0.3445, 0.1581, 0.8053], ["Mg", 0.8902, 0.4506, 0.0729], ["Mg", 0.9132, 0.6287, 0.6092], ["Mg", 0.9944, 0.0013, 0.9302], ["Mg", 0.1536, 0.4054, 0.5999], ["N", 0.0694, 0.3416, 0.4462], ["Ti", 0.4439, 0.6155, 0.1053], ["Mg", 0.9777, 0.2443, 0.9516], ["O", 0.7799, 0.6113, 0.4983], ["O", 0.4371, 0.7866, 0.0543], ["Mg", 0.8198, 0.0262, 0.4068], ["Mg", 0.3418, 0.3439, 0.7547], ["O", 0.5621, 0.9248, 0.279], ["Mg", 0.3017, 0.575, 0.3291], ["O", 0.6202, 0.9956, 0.9502], ["Ti", 0.4985, 0.4088, 0.2954], ["O", 0.7772, 0.8543, 0.4004], ["N", 0.5416, 0.8106, 0.4997], ["O", 0.9165, 0.4892, 0.2536], ["O", 0.2711, 0.8634, 0.6678], ["Mg", 0.5602, 0.8264, 0.9262], ["Mg", 0.7693, 0.533, 0.3365], ["Ti", 0.5625, 0.9616, 0.4504], ["Ti", 0.7044, 0.662, 0.0574], ["O", 0.8601, 0.1221, 0.9724], ["Ti", 0.1297, 0.1821, 0.1741], ["Mg", 0.6827, 0.7998, 0.2698], ["Mg", 0.754, 0.1372, 0.6451], ["N", 0.03, 0.7523, 0.5609], ["O", 0.7715, 0.3274, 0.1263], ["O", 0.9666, 0.4588, 0.6364], ["O", 0.0629, 0.923, 0.7401], ["O", 0.2052, 0.8725, 0.4407], ["O", 0.2593, 0.4905, 0.7016], ["O", 0.1873, 0.3413, 0.2153], ["Mg", 0.6178, 0.3388, 0.7359], ["Mg", 0.9363, 0.8144, 0.4207], ["O", 0.9149, 0.2139, 0.5868], ["O", 0.8451, 0.6187, 0.025], ["O", 0.0041, 0.7995, 0.2724], ["O", 0.2646, 0.9111, 0.201], ["Ti", 0.2392, 0.2123, 0.915], ["N", 0.4125, 0.0339, 0.4454], ["Mg", 0.2531, 0.7549, 0.0126], ["O", 0.4874, 0.4162, 0.8116], ["Mg", 0.8715, 0.309, 0.2653], ["Mg", 0.1529, 0.7065, 0.4468], ["Mg", 0.364, 0.8411, 0.5212], ["O", 0.4696, 0.0537, 0.1263], ["Mg", 0.569, 0.5759, 0.7868], ["Ti", 0.3458, 0.8206, 0.8046], ["N", 0.678, 0.0774, 0.4895], ["Mg", 0.0825, 0.7482, 0.738], ["O", 0.5785, 0.253, 0.989], ["O", 0.4116, 0.6713, 0.7977], ["O", 0.9963, 0.2547, 0.1293], ["O", 0.3081, 0.2991, 0.5773], ["N", 0.9391, 0.6481, 0.7965], ["O", 0.0933, 0.7619, 0.0676], ["O", 0.2518, 0.3727, 0.9156], ["Mg", 0.5246, 0.1272, 0.8721], ["O", 0.5577, 0.2539, 0.2964], ["Mg", 0.8703, 0.4772, 0.7884], ["Mg", 0.419, 0.8347, 0.2234], ["Mg", 0.7664, 0.0222, 0.8655], ["Mg", 0.0726, 0.4417, 0.2969], ["O", 0.5726, 0.5705, 0.0064], ["N", 0.3063, 0.5846, 0.0449], ["O", 0.5098, 0.5545, 0.5975], ["Mg", 0.328, 0.133, 0.5972], ["Mg", 0.6674, 0.492, 0.5574], ["O", 0.1748, 0.1412, 0.3285], ["Mg", 0.2587, 0.0024, 0.3601], ["O", 0.7062, 0.6415, 0.2156], ["O", 0.471, 0.9022, 0.8011], ["Mg", 0.9078, 0.9062, 0.6561], ["O", 0.4286, 0.6704, 0.2673], ["O", 0.869, 0.8808, 0.9016], ["O", 0.7962, 0.3617, 0.4176], ["Mg", 0.7482, 0.2584, 0.95], ["Mg", 0.4961, 0.6412, 0.4445], ["O", 0.711, 0.4841, 0.7303], ["Mg", 0.5109, 0.4033, 0.982], ["O", 0.5941, 0.3277, 0.5667], ["N", 0.0962, 0.15, 0.8624], ["Mg", 0.8877, 0.1027, 0.1446], ["O", 0.5996, 0.5062, 0.3791], ["Ti", 0.0956, 0.8811, 0.1749], ["Mg", 0.2034, 0.4437, 0.0749], ["Ti", 0.9285, 0.3519, 0.5182], ["Mg", 0.2847, 0.5559, 0.8622], ["Ti", 0.6122, 0.9809, 0.1102], ["Ti", 0.8189, 0.7476, 0.8284], ["O", 0.4655, 0.444, 0.1446], ["Mg", 0.2089, 0.0172, 0.7825], ["O", 0.1408, 0.5962, 0.3123], ["O", 0.7884, 0.7939, 0.6778], ["Mg", 0.3182, 0.0039, 0.0618], ["Mg", 0.6355, 0.2369, 0.1468], ["O", 0.1878, 0.6939, 0.8578], ["O", 0.0535, 0.5162, 0.0623], ["O", 0.2504, 0.1585, 0.0711], ["Mg", 0.7078, 0.7645, 0.5303], ["O", 0.2682, 0.9129, 0.9206], ["N", 0.1569, 0.0804, 0.5937], ["O", 0.3196, 0.669, 0.4865], ["O", 0.6734, 0.8265, 0.0957], ["O", 0.9048, 0.1447, 0.3203], ["Mg", 0.0097, 0.1225, 0.6999]]}, "run_times": ["r²SCAN and HSE06 on the channel's crystal in our DFT code (8 atoms): 64 s on 16 vCPUs (AMD EPYC).", "melt, quench and vibrations of the glass with PET-MAD, 6 runs (126 atoms): 1,205 to 3,466 s each on 4 vCPUs (AMD EPYC, Intel Xeon).", "r²SCAN relaxation of the glass in our DFT code, 6 runs (126 atoms): 212 to 1,013 s each on 16 vCPUs (AMD EPYC, Intel Xeon).", "levels of the glass in our DFT code, once with HSE06 and twice with dielectric-dependent PBE0, 6 runs (126 atoms): 487 to 698 s each on 16 vCPUs (AMD EPYC, Intel Xeon).", "melt and quench of the insulator on the channel with PET-MAD, 10 runs (289 atoms): 868 to 2,065 s each on 16 vCPUs (AMD EPYC, Intel Xeon).", "r²SCAN relaxation of the stack in our DFT code, 10 runs (289 atoms): 389 to 1,651 s each on 16 vCPUs (AMD EPYC, Intel Xeon)."]}